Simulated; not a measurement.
{"formula": "TiNb2Te4Se2", "space_group": "R3m", "property": "orbital make-up of the electronic states", "method": {"name": "r²SCAN+rVV10, with Löwdin's projections of the states", "program": "our DFT code", "known_error": "In our tests on 61 crystals, our DFT code and VASP agreed within 0.05 eV on a centre and 1 point on a share nine times in ten, but another choice of orbitals often changes a share by 10 to 60% of itself, and typically moves a centre by 0.1 eV, or by 0.3 for an early metal's d and 0.7 for a metal's p."}, "notes": ["Our DFT code projects the states on free atoms' orbitals, made orthogonal by Löwdin's method, and our own script averages over energy, so counts and shares are approximate.", "A shell's centre is the mean energy of the middle 80% of its filled states, over all its element's atoms, and its marks are the means around their 10% and 90% points. Its count includes its share of the bonds, so a formally empty shell has one too.", "Energies are from the Fermi level, and states are counted down to −17 eV. A shell may have gaps between its marks, so its centre is a mean and needn't be a level. Weight in a distant band can pull a mark far out, and the centre too.", "Densities of states are of both spins, and are converged to about 5%, except beside narrow peaks and in dips. Those at the Fermi level are averaged over about 0.1 eV, so beside a steep edge they take in its tail.", "The rest of the states lies in shells that aren't named, such as most elements' outer s, or in no orbital, as between the atoms. Most metals' empty p shells aren't projected on, so their neighbours' counts and shares take in part of that weight.", "These states are calculated without spin–orbit coupling, which would split Se 4p and Te 5p.", "The remaining notes are on the crystal's structure and ground state.", "r²SCAN+rVV10 can give a metal moments that are too large, or that the real one lacks, and can choose the wrong order."], "caution": "The crystal's structure or ground state is in some doubt; see the notes after the results.", "structure": {"cell": {"a": 3.63, "c": 60.897}, "sites": [["Ti", "3a", 0, 0, 0], ["Nb", "3a", 0, 0, 0.2251], ["Nb", "3a", 0, 0, 0.4422], ["Te", "3a", 0, 0, 0.0785], ["Te", "3a", 0, 0, 0.1393], ["Te", "3a", 0, 0, 0.5281], ["Te", "3a", 0, 0, 0.5889], ["Se", "3a", 0, 0, 0.3077], ["Se", "3a", 0, 0, 0.359]], "relaxed_in": "r²SCAN+rVV10", "starting_structure": "a calculated one from the Alexandria database"}, "values": {"filled_shells": {"Ti 3d": {"electrons_per_atom": 2.6, "centre_eV": -2.62, "lower_mark_eV": null, "upper_mark_eV": -0.9}, "Nb 4d": {"electrons_per_atom": 4.3, "centre_eV": -2.27, "lower_mark_eV": null, "upper_mark_eV": -0.5}, "Te 5s": {"electrons_per_atom": 1.8, "centre_eV": -11.06, "lower_mark_eV": -12.0, "upper_mark_eV": -7.1}, "Te 5p": {"electrons_per_atom": 4.1, "centre_eV": -2.69, "lower_mark_eV": -4.7, "upper_mark_eV": -0.8}, "Se 4p": {"electrons_per_atom": 4.5, "centre_eV": -2.96, "lower_mark_eV": -4.7, "upper_mark_eV": -1.1}}, "states_at_the_fermi_level_per_eV_per_atom": 0.44, "mean_states_per_eV_per_atom_in_ranges_from_the_fermi_level": {"−1.5 to 0 eV": 0.75, "−0.3 to 0 eV": 0.31, "0 to 0.3 eV": 0.76, "0 to 1.5 eV": 0.38}, "shares_at_the_fermi_level_percent": {"Ti 3d": 45, "Nb 4d": 28, "Te 5p": 14, "Se 4p": 7, "Te 5s": 1, "the rest": 5}, "states_at_the_fermi_level_per_eV_per_atom_of_its_element": {"Ti 3d": 1.81, "Nb 4d": 0.55, "Te 5s": 0.006, "Te 5p": 0.14, "Se 4p": 0.15}}, "ground_state": {"method": "r²SCAN+rVV10", "program": "our DFT code", "energy_above_hull_meV_per_atom": 78, "magnetic_order": "ferromagnetic", "kind_of_order_is_decided_in_this_method": false}, "notes_on_the_results": {"notes": ["Part of Ti 3d lies far down, among the s bands, which pull its lower mark down to −6.5 eV, so that isn't given as a value.", "Part of Nb 4d lies far down, among the s bands, which pull its lower mark down to −6.7 eV, so that isn't given as a value.", "Within 1.5 eV of the Fermi level the density of states, per eV and atom and averaged over about 0.1 eV, is highest (1.18) at −1.15 eV. Within 1.5 eV of the Fermi level it is lowest (0.055) at +1.10 eV.", "The remaining notes are on the crystal's structure and ground state.", "The crystal's relaxation began in space group P3m1 with 9 atoms in the primitive cell, and didn't keep that symmetry.", "The magnetic order is undecided, since the lowest states are too close to rank with confidence."]}, "run_times": {"this_property": ["Our DFT code, r²SCAN+rVV10 single point with density of states (36 atoms, 300 k-points, 1,944-point k-mesh for the density of states, spin-polarised): 1.7 h on 32 vCPUs (Intel Xeon)."]}}